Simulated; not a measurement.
{"formula": "Ti(CO3)2", "space_group": "P2_1/c", "property": "band gap under pressure", "method": {"name": "r²SCAN, from cells of slightly less and more volume with the shape and atoms relaxed, at 0 K", "program": "dft", "known_error": "In our tests of r²SCAN on nine mostly stiff crystals without moments, the gap's dE/d ln V was on average 1.0 eV from the measured one and its dE/dP 7 meV per GPa, though a soft crystal's error per GPa can be many times that."}, "notes": ["The remaining notes are on the crystal's structure and ground state.", "The gap in r²SCAN is typically 20 to 30% too narrow, by our tests."], "values": {"gap_slope_with_pressure_meV_per_GPa": 52.5, "gap_slope_with_log_volume_eV": -1.1, "least_direct_gap_slope_with_log_volume_eV": -2.13, "hydrostatic_bulk_modulus_GPa": 20.9}, "structure": {"cell": {"a": 4.716, "b": 8.043, "c": 6.383, "beta": 120.23}, "sites": [["Ti", "2a", 0, 0, 0], ["C", "4e", 0.3687, 0.1926, 0.7989], ["O", "4e", 0.2077, 0.0734, 0.8235], ["O", "4e", 0.2385, 0.1622, 0.2451], ["O", "4e", 0.3503, 0.6704, 0.6759]], "relaxed_in": "r²SCAN", "starting_structure": "a calculated one from the Open Quantum Materials Database"}, "ground_state": {"method": "r²SCAN", "program": "dft", "energy_above_hull_meV_per_atom": 47, "band_gap_eV": 2.32, "magnetic_order": "none"}, "notes_on_the_results": {"notes": ["With 2% less and more volume (steps of 0.02 in ln V), and the shape and atoms relaxed, the pressure changes by +0.46 and −0.38 GPa, which is a bulk modulus of 20.9 GPa. Each 1% of volume changes a by 0.16%, b by 0.01% and c by 1.00%, and the angles too.", "The r²SCAN gap changes by +21 meV when squeezed and by −23 meV when stretched, so dE/d ln V is −1.10 eV and dE/dP is 52.5 meV per GPa.", "The least direct gap changes by +43 meV when squeezed and by −43 meV when stretched, so its dE/d ln V is −2.13 eV and its dE/dP is 102.0 meV per GPa."]}, "run_times": {"this_property": ["r²SCAN relaxation in a fixed cell, 9 runs (18 atoms, 180 k-points): from 7 s (1 step) to 43 s (7 steps) on 16 vCPUs, summing to 3.8 min.", "r²SCAN single point with band energies, 3 runs (18 atoms): from 6 s (40 k-points, bands at 68 k-points) to 12 s (48 k-points, bands at 68 k-points) on 16 vCPUs (AMD EPYC), summing to 25 s.", "Together these used 68 vCPU-minutes."]}}